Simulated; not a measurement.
{"formula": "RbZn(HSeO3)2Cl", "space_group": "P2/c", "property": "point defect", "of": {"defect": "H vacancy"}, "method": {"name": "HSE06 supercell at one k-point, with the atoms held where r²SCAN left them after a search in PBEsol, and corrected for its size", "program": "VASP 6.6.1, with our DFT code for the band gap and the permittivities, and pydefect 0.10.1 for the correction", "known_error": "This sort of defect wasn't checked systematically, but donors' levels deeper than 0.1 eV were 0.3 eV from measured ones on average, and anion vacancies' 0.5 eV; it binds localised holes less deeply than our study in r²SCAN, by up to 2 eV in the widest gaps."}, "notes": ["The remaining notes are on the crystal's structure and ground state.", "The gap in r²SCAN is typically 20 to 30% too narrow, by our tests."], "caution": "Some of these results are doubtful; see the notes after them.", "structure": {"cell": {"a": 6.426, "b": 6.157, "c": 10.733, "beta": 103.28}, "sites": [["Rb", "2e", 0, 0.1628, 0.25], ["Zn", "2f", 0.5, 0.5605, 0.25], ["H", "4g", 0.0687, 0.341, 0.589], ["Se", "4g", 0.2954, 0.311, 0.9886], ["Cl", "2f", 0.5, 0.9338, 0.25], ["O", "4g", 0.0326, 0.2155, 0.926], ["O", "4g", 0.2463, 0.4523, 0.1157], ["O", "4g", 0.3135, 0.491, 0.3835]], "relaxed_in": "r²SCAN", "starting_structure": "a measured one from the Crystallography Open Database"}, "values": {"host_band_gap_eV": 5.9, "stable_charges": [1, 0, -1], "transition_levels": [{"charges": "+1/0", "above_valence_band_eV": 1.0, "below_conduction_band_eV": 4.91}, {"charges": "0/-1", "above_valence_band_eV": 1.62, "below_conduction_band_eV": 4.28}]}, "ground_state": {"method": "r²SCAN", "program": "our DFT code", "energy_above_hull_meV_per_atom": 0, "magnetic_order": "none"}, "notes_on_the_results": {"notes": ["Charges from +1 to −1 were calculated, in a supercell of 104 atoms whose images lie 12.3 Å apart. There, at one mean-value k-point, away from Γ, VASP relaxed about nine defect structures with PBEsol, and then, with r²SCAN, the best at each charge that the defect held. A relaxation stops, often at its first step in the second functional, once it is predicted to gain under 4 meV more in the first or 8 meV in the second, and that gain is counted. One that runs out of steps may have up to 50 meV left. The size correction (after Kumagai and Oba) uses a static permittivity of 4.5 to 8.0 by axis.", "VASP then ran HSE06 on three of the defect's structures and on the perfect cell, with the atoms held. Those are the states that were stable in r²SCAN or might become so, and the hybrid hasn't tested any other charge. The valence-band top is the perfect cell's highest level, moved by r²SCAN's step from its k-point to the true top, and the gap of 5.9 eV is HSE06's by our DFT code.", "As the Fermi level rises through the gap, the defect's charge goes from +1 to 0, then −1. (+1/0) lies 1.00 eV above the valence-band top and 4.91 eV below the conduction-band bottom. (0/−1) lies 1.62 eV above the valence-band top and 4.28 eV below the conduction-band bottom.", "Counting from the valence-band top, the study from r²SCAN's energies, in the same gap, has (+1/0) unsettled at 0.10 eV; (0/−1) at 2.40 eV. That study's energy at a charge of 0 isn't plain r²SCAN's, whose self-interaction tends to spread a carrier. The trapped hole's energy is taken from its orbital, as calculated in the same structure without that carrier.", "At a charge of −1, its nearest O (at first 1.00 Å away) moves about 0.25 Å outwards. At a charge of 0, with one unpaired electron and 78% of the atoms' spin on two O and one Se, its nearest O (at first 1.00 Å away) moves about 0.35 Å outwards. At a charge of +1, its nearest O (at first 1.00 Å away) moves about 0.7 Å inwards, and two O have formed a bond of 1.45 Å.", "At a charge of +1, HSE06 leaves a force of 0.8 eV/Å, net of any in the perfect cell, on an atom, so that state might gain up to some tenths of an eV by relaxing. With self-interaction taken out, the study in r²SCAN traps a hole 2.40 eV from the valence-band top, at a charge of 0. Methods can differ by half an eV or more on such a carrier, even on one structure.", "In the study in r²SCAN, the last hole at a charge of +1 is bound hardly more deeply, if at all, than one that traps itself in the perfect crystal, which gains 0.80 eV with its self-interaction avoided. So it may belong or pass to the host, and that charge may not be stable. HSE06 often makes so wide a gap too narrow, by a few tenths of an eV or, in the widest, by over 2 eV, so levels may lie further from one edge or both than is given, and one just inside the true gap may be missed.", "At positive charges the search also started with the atom that has lost its H bonded to a neighbouring one. Where that left a charge with several likely forms, r²SCAN relaxed each, and chose among them. A lower form that none of the starts leads to isn't ruled out."]}, "run_times": {"this_property": ["Our DFT code, r²SCAN single point (26 atoms, 24 k-points): 14 s on 4 vCPUs (Intel Xeon).", "Our DFT code, HSE06 single point with band energies (26 atoms, 12 k-points, bands at 1 k-point): 61 s on 16 vCPUs (Intel Xeon).", "Our DFT code, r²SCAN single point with band energies (26 atoms, 48 k-points, bands at 4 k-points): 13 s on 16 vCPUs (Intel Xeon).", "Our DFT code, r²SCAN DFPT Γ-point phonons, permittivity and Born charges with their ground state (26 atoms, 24 k-points, further k-points of its own for the field's response): 77 s on 16 vCPUs (Intel Xeon).", "pydefect, finite-size charge corrections, 14 runs: 2 to 6 s each on 4 vCPUs, summing to 39 s.", "Its runs, timed or not, include those on the perfect crystal, and the semilocal search for the defect's structures."]}}